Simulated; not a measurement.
{"material": "amorphous Si₃₀Ge₁₂Te₅₈", "nominal_atomic_percent": {"Ge": 12.0, "Si": 30.0, "Te": 58.0}, "how_its_cells_were_made": "A learned potential (a NEP) cooled 6 melts of about 100 atoms (starting temperature 1200 K) at 0.7 K/ps, under 0.3 GPa, and another, PET-MAD, annealed them. VASP, in r²SCAN+rVV10 without spin, then relaxed each glass's atoms and volume at 0 K. The melts were cooled under a load, which was chosen to bring six trial glasses near their measured densities. So fast a quench leaves more disorder than a real glass has, and the composition may really crystallise or unmix.", "cells": 6, "density": {"method": "The volume that VASP's r²SCAN+rVV10 gave after the learned potential's quench.", "known_error": "It was about 4% under the measured density in 32 chalcogenide glasses and films.", "g_per_cm3": 4.5}, "thermal_conductivity": {"method": "Calculated by the harmonic theory of Allen and Feldman, in r²SCAN+rVV10 without spin, by our plane-wave PAW DFT code. That relaxed each cell's atoms again at its volume, to 0.003 eV/Å, and found its force constants by perturbation theory, at 300 eV and Γ. They were interpolated to 4×4×4 wavevectors, with the long-ranged forces of the Born charges. Those forces are left out in cells 1, 5 and 6, where the filled and empty levels at that k-point, which may be a defect's, lie within 0.5 eV, and the levels there are smeared by 0.05 eV. A mode's diffusivity sums its couplings to the others by the heat flux, and we gave that sum's delta function a Gaussian's standard deviation of 0.35 to 0.37 meV, which is four spacings of the lower half of the modes. The modes have Bose–Einstein statistics, and the structure is frozen at every temperature. Anharmonicity, the long free paths of sound waves, any electrons' heat and a film's interfaces are left out.", "known_error": "It usually reads low, and it failed its check on changes. For about 35 chalcogenide glasses and films at room temperature, it gave a median of about 0.75 of the measured value, and 0.6 to 1.15 for eight in ten. Most bulk selenides read about 0.7, as did Ge₂Sb₂Te₅, the best-measured film, while one laboratory's films and two Te-rich glasses mostly read high. It followed the changes among bulk Ge–Ga–Se glasses, but among like tellurides it did worse than assuming none. Other temperatures are unchecked, and many such glasses soften or crystallise below 600 K.", "numerical_tests": "In tests on about ten chalcogenide cells, another k-point moved the value at 300 K by up to 4%, and the recommended 500 eV by about 1% at most. Leaving out the Born charges' forces lowered it by 2 to 6%. VASP's force constants, with our own sum, gave 7% more in one cell. Twice the atoms moved GeSe₂'s by −1 ± 3%.", "at_300_k_w_per_m_k": 0.127, "its_standard_error_over_the_cells": 0.004, "by_cell_at_300_k_w_per_m_k": {"1": 0.126, "2": 0.133, "3": 0.118, "4": 0.122, "5": 0.123, "6": 0.141}, "thermal_diffusivity_at_300_k_mm2_per_s": 0.112, "by_temperature_w_per_m_k": {"100 K": 0.116, "150 K": 0.122, "200 K": 0.125, "250 K": 0.126, "300 K": 0.127, "400 K": 0.128, "500 K": 0.129, "600 K": 0.129}}, "minimum_thermal_conductivity": {"method": "Cahill and Pohl's formula, for comparison, with the speeds of sound from Voigt's averages of VASP's r²SCAN+rVV10 elastic constants. For those a learned potential proposed how the ions follow a strain.", "known_error": "It reads high. For about 35 chalcogenides, the value at 300 K was a median 1.3 times the measured one, and 1.1 to 2.1 for eight in ten. Such cells' Young's moduli average about 14% under the measured ones, so the speeds are probably a little low.", "longitudinal_and_transverse_speeds_km_per_s": [2.5, 1.38], "at_300_k_w_per_m_k": 0.28, "at_high_temperature_w_per_m_k": 0.28}, "thermodynamics": {"method": "Our harmonic sums over the same r²SCAN+rVV10 modes of our DFT code, at constant volume.", "known_error": "They weren't checked against measurements. They leave out anharmonicity, expansion, the glass transition and the configurational entropy.", "heat_capacity_j_per_g_k": {"100 K": 0.179, "150 K": 0.213, "200 K": 0.233, "250 K": 0.245, "300 K": 0.253, "400 K": 0.261, "500 K": 0.266, "600 K": 0.268}, "vibrational_entropy_at_300_k_j_per_k_and_mole_of_atoms": 40.3, "zero_point_energy_mev_per_atom": 31.0}, "vibrations": {"method": "Our sums over the same harmonic r²SCAN+rVV10 modes and Allen–Feldman diffusivities of our DFT code, with the cells pooled. A participation ratio is 1 where all atoms share a mode's energy equally.", "known_error": "They weren't checked against measurements. In four cells of various glasses, VASP's wavenumbers agreed within about 5 cm⁻¹ (root mean square). So small a cell describes the lowest band poorly, and overstates a localised mode's participation ratio.", "columns": ["per cent of the modes", "their mean diffusivity in mm²/s", "per cent of the conductivity at 300 K", "their mean participation ratio at Γ", "per cent of the infrared intensity at Γ, by the Born charges of cells 2, 3 and 4"], "by_wavenumber_per_cm": {"0 to 50": [17.7, 0.291, 49.9, 0.33, 2.0], "50 to 100": [29.0, 0.141, 39.2, 0.36, 5.1], "100 to 150": [13.0, 0.043, 5.2, 0.2, 7.4], "150 to 200": [7.2, 0.014, 0.9, 0.08, 9.2], "200 to 250": [6.4, 0.01, 0.6, 0.07, 10.1], "250 to 300": [2.8, 0.006, 0.1, 0.06, 6.5], "300 to 350": [9.2, 0.03, 2.2, 0.08, 38.4], "350 to 400": [9.3, 0.026, 1.8, 0.08, 17.4], "400 to 450": [2.5, 0.003, 0.0, 0.04, 2.1], "450 to 500": [2.5, 0.004, 0.1, 0.04, 1.6], "500 to 550": [0.3, 0.002, 0.0, 0.04, 0.1]}}, "dielectric_response": {"method": "Perturbation theory in r²SCAN+rVV10 by our DFT code, on one shifted k-point, with the ions' part from the harmonic modes at Γ. One soft mode can dominate that part in a cell, so these are medians over cells 2, 3 and 4.", "known_error": "These weren't checked against measurements, and defect levels in a quenched cell's gap can inflate them. In 99 chalcogenide cells the electronic constant was a median 6% above that of a method in VASP, and the static one 9%. In cells 2, 3 and 4, the program warned that the k-points may be too few for this response.", "electronic_dielectric_constant": 10.5, "static_dielectric_constant": 13.6, "mean_born_charges_e": {"Ge": 1.57, "Si": 1.4, "Te": -1.12}}, "run_times": ["r²SCAN+rVV10 relaxation, perturbation theory and Allen–Feldman sums in our DFT code, 3 runs (100 atoms): 851 to 916 s each on 16 vCPUs (AMD EPYC).", "r²SCAN+rVV10 relaxation, perturbation theory with a field and Allen–Feldman sums in our DFT code, 3 runs (100 atoms): 943 to 1,126 s each on 16 vCPUs (AMD EPYC)."]}